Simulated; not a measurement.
{"material": "amorphous Ga₀.₈Nb₀.₂O₁.₇ on monolayer MoS₂", "family": "amorphous insulators on monolayer channels", "design": {"channel": "MoS2", "host": "Ga", "guest": "Nb", "share": 0.2, "nitrogen": 0}, "what": "one periodic stack of amorphous Ga₀.₈Nb₀.₂O₁.₇ and monolayer MoS₂, with two interfaces", "formula": "Ga40Mo12Nb10H8O89S24", "method": "A stack is periodic, with one perfect trigonal prismatic sheet of 12 formula units between the two faces of a film of the insulator. The film was melted and quenched alone by the learned potential PET-MAD, with every mass set to 25 u, and four hydrogens on each face, which extra anions balance (two H₂O in an oxide). Restraints kept it within 21 Å, the anions apart, and each hydrogen on an anion near its face. That potential, with D3's dispersion, laid the sheet on the film and set the stack's height. Then r²SCAN+rVV10 relaxed its atoms for up to about eight steps at Γ, and r²SCAN at one other k-point lined up the sheet and the film's middle by the potentials at their atoms. The insulator's edges are medians over 6 cells of the glass alone, which PET-MAD quenched and r²SCAN relaxed. They are from PBE0 with 1/ε∞ of exact exchange, in one snapshot of PET-MAD's zero-point and 300 K vibrations. The sheet is cut from the 2H crystal, as r²SCAN+rVV10 relaxes that. Its edges are the free sheet's in HSE06, each moved as spin–orbit coupling moves r²SCAN's. The code is our DFT code, but for the crystal, the spin–orbit shifts and the glass's ε∞, which are VASP's.", "check_against_measurements": {"summary": "This method failed its check, against 20 barriers for holes by photoemission on MoS₂ and WS₂ of one or more layers. A change of insulator was 1.31 eV off (root mean square), where 0.5 was allowed and predicting no change gives 1.28. The values were 1.0 eV off, and the worst, one each of TiO₂ and ZnO, 2.5 eV. Three changes of channel on silica were 0.95 eV off, against 0.57. Six conduction edges by internal photoemission were from 0.4 eV too low to 1.4 eV too high. These figures are from before hydrogen was tethered to the anions in the melt. The channel's gap, which the barrier for electrons subtracts, is unchecked, as are the density, the permittivity and the bonds.", "properties": {}}, "caveats": ["The barriers rest on the dipoles of the film's faces, which the potential and the assumed amount of hydrogen set, and the standard errors leave that out. The potential feels no long-range field, and nothing keeps a film unpolarised. So a stack's barriers are for the film's middle, between faces whose own can differ by 2 eV. An insulator that is grown on a sheet may meet it quite differently, and its screening of the sheet's gap isn't included.", "A stack has a gap if r²SCAN gives it over 0.3 eV at its one k-point. The others are averaged in, and the mean is unsound if they are the majority.", "By our own rule, a cell is partly crystallised if its cations' strongest Bragg peak is over half a perfect crystal's. Glassy ones have 0.15 to 0.4 of it, and some lie between.", "The hybrid's gaps of these glasses can miss those of real films by about 2 eV either way. Silica's is 9.9 eV against a measured 8.9 (Afanas'ev and Stesmans, 2000).", "The quick quench leaves defects in some films, such as molecules of water, or silicon with under four anions."], "this_stack": {"electron_barrier_ev": 1.267, "hole_barrier_ev": 2.052, "r2scan_gap_at_one_k_point_ev": 2.123}, "mean_of_all_stacks": {"electron_barrier_ev": 0.733, "hole_barrier_ev": 2.585, "percent_with_a_gap": 100.0}, "partly_crystallised": false, "strongest_bragg_peak_of_the_cations": 0.246, "closest_pair_across_without_hydrogen": {"atoms": "S–O", "angstrom": 2.88}, "hydrogens_on_no_anion": 0, "oxygens_with_two_or_more_hydrogens": 0, "quench_ps": 14.7, "structure_from_learned_potential": {"lattice_angstrom": [[11.0, 0.0, 0.0], [-5.5, 9.526, 0.0], [0.0, 0.0, 27.212]], "sites_fractional": [["Mo", 0.1776, 0.6748, 0.0602], ["S", 0.8443, 0.3404, 0.0033], ["S", 0.8459, 0.3429, 0.1177], ["Mo", 0.344, 0.0079, 0.0605], ["S", 0.0115, 0.6757, 0.003], ["S", 0.0111, 0.6752, 0.1172], ["Mo", 0.1776, 0.1735, 0.0605], ["S", 0.844, 0.8417, 0.0035], ["S", 0.8444, 0.8408, 0.1178], ["Mo", 0.3444, 0.5073, 0.0605], ["S", 0.0111, 0.1739, 0.0036], ["S", 0.0114, 0.1747, 0.1176], ["Mo", 0.5111, 0.8423, 0.0604], ["S", 0.1782, 0.5079, 0.0032], ["S", 0.1785, 0.5085, 0.1172], ["Mo", 0.511, 0.3403, 0.0605], ["S", 0.1777, 0.0078, 0.0034], ["S", 0.1775, 0.0076, 0.1176], ["Mo", 0.6778, 0.6746, 0.0606], ["S", 0.3442, 0.3404, 0.0035], ["S", 0.3445, 0.3411, 0.1177], ["Mo", 0.8446, 0.008, 0.0609], ["S", 0.5107, 0.6739, 0.0038], ["S", 0.5107, 0.676, 0.1171], ["Mo", 0.6781, 0.1755, 0.0611], ["S", 0.3445, 0.842, 0.0033], ["S", 0.3439, 0.8415, 0.1175], ["Mo", 0.8455, 0.508, 0.0599], ["S", 0.5113, 0.1739, 0.0036], ["S", 0.5106, 0.1745, 0.1179], ["Mo", 0.0112, 0.8417, 0.0604], ["S", 0.6774, 0.5076, 0.0031], ["S", 0.6793, 0.5075, 0.1169], ["Mo", 0.0114, 0.341, 0.0604], ["S", 0.6794, 0.0108, 0.0044], ["S", 0.6776, 0.0085, 0.1181], ["O", 0.7778, 0.083, 0.8418], ["O", 0.7908, 0.7833, 0.5578], ["Ga", 0.8738, 0.9968, 0.7935], ["Ga", 0.3563, 0.4985, 0.7617], ["O", 0.3127, 0.2953, 0.6241], ["Ga", 0.1803, 0.805, 0.3572], ["O", 0.1139, 0.2743, 0.3384], ["O", 0.1831, 0.1304, 0.7247], ["O", 0.2938, 0.8448, 0.4766], ["O", 0.9024, 0.5924, 0.6014], ["Ga", 0.9493, 0.9542, 0.5799], ["Ga", 0.7556, 0.2227, 0.8185], ["Ga", 0.4451, 0.8277, 0.7547], ["O", 0.0246, 0.8554, 0.47], ["Ga", 0.7484, 0.9319, 0.3082], ["Nb", 0.6977, 0.5164, 0.4446], ["O", 0.2295, 0.9775, 0.645], ["O", 0.7818, 0.8916, 0.4578], ["O", 0.0507, 0.0992, 0.8326], ["O", 0.435, 0.1429, 0.5768], ["O", 0.6347, 0.1847, 0.3183], ["Nb", 0.9589, 0.5605, 0.2635], ["O", 0.1443, 0.4727, 0.4097], ["O", 0.8759, 0.2487, 0.3929], ["O", 0.5564, 0.5589, 0.2054], ["Ga", 0.4676, 0.7356, 0.3671], ["O", 0.0579, 0.2667, 0.4771], ["Ga", 0.6259, 0.3095, 0.2736], ["O", 0.5756, 0.3361, 0.4917], ["O", 0.9279, 0.4424, 0.3277], ["O", 0.0779, 0.5485, 0.2174], ["O", 0.8486, 0.9324, 0.6821], ["Ga", 0.7613, 0.354, 0.7354], ["Ga", 0.3898, 0.2963, 0.4784], ["Ga", 0.7301, 0.2238, 0.438], ["O", 0.434, 0.4333, 0.7149], ["O", 0.3399, 0.6387, 0.7285], ["O", 0.3488, 0.8141, 0.3758], ["Ga", 0.668, 0.7784, 0.5082], ["O", 0.5198, 0.7813, 0.536], ["O", 0.64, 0.2772, 0.8555], ["O", 0.8624, 0.3027, 0.6904], ["O", 0.6494, 0.6277, 0.6529], ["Ga", 0.8917, 0.0795, 0.4765], ["O", 0.8201, 0.4253, 0.4382], ["Nb", 0.2632, 0.6763, 0.4486], ["O", 0.0023, 0.081, 0.4182], ["O", 0.3611, 0.2753, 0.3296], ["O", 0.7627, 0.3056, 0.582], ["O", 0.334, 0.381, 0.5296], ["O", 0.7419, 0.8417, 0.8312], ["O", 0.6246, 0.8713, 0.6391], ["O", 0.5933, 0.0787, 0.6633], ["O", 0.1295, 0.0314, 0.5493], ["Nb", 0.936, 0.8807, 0.4037], ["Ga", 0.619, 0.9042, 0.854], ["O", 0.3799, 0.208, 0.8031], ["Ga", 0.0111, 0.3186, 0.7408], ["O", 0.8591, 0.1197, 0.2901], ["Ga", 0.3979, 0.9899, 0.6653], ["Ga", 0.9766, 0.4776, 0.395], ["O", 0.1806, 0.3514, 0.7809], ["O", 0.9042, 0.3723, 0.784], ["Ga", 0.4311, 0.4606, 0.5892], ["Ga", 0.3352, 0.2596, 0.6881], ["O", 0.4499, 0.2074, 0.2441], ["Ga", 0.659, 0.663, 0.8098], ["O", 0.0511, 0.3381, 0.5767], ["O", 0.5642, 0.4298, 0.3983], ["Nb", 0.027, 0.9383, 0.6948], ["O", 0.0919, 0.7057, 0.303], ["O", 0.1301, 0.0841, 0.2657], ["Ga", 0.8672, 0.4285, 0.6361], ["O", 0.5926, 0.9115, 0.3393], ["Ga", 0.4948, 0.4606, 0.3417], ["Ga", 0.8496, 0.203, 0.5596], ["O", 0.2991, 0.1061, 0.4732], ["Nb", 0.7414, 0.0607, 0.6824], ["O", 0.0578, 0.7839, 0.6977], ["O", 0.3695, 0.9368, 0.7347], ["O", 0.4487, 0.1854, 0.6951], ["Ga", 0.4712, 0.7793, 0.5987], ["O", 0.745, 0.4469, 0.681], ["O", 0.6939, 0.5523, 0.8567], ["Ga", 0.764, 0.6417, 0.5998], ["O", 0.4706, 0.6052, 0.3292], ["O", 0.635, 0.1712, 0.7646], ["Nb", 0.19, 0.9319, 0.5007], ["O", 0.5806, 0.8535, 0.917], ["O", 0.1394, 0.3762, 0.6851], ["Nb", 0.0943, 0.751, 0.6259], ["O", 0.072, 0.0891, 0.6348], ["O", 0.304, 0.3352, 0.426], ["O", 0.3313, 0.7981, 0.6378], ["Ga", 0.8236, 0.2448, 0.3271], ["O", 0.4709, 0.5106, 0.8145], ["Ga", 0.5957, 0.2996, 0.5586], ["O", 0.3716, 0.5802, 0.6158], ["O", 0.1574, 0.8113, 0.563], ["Ga", 0.2637, 0.1159, 0.5968], ["Ga", 0.5504, 0.3796, 0.8221], ["O", 0.0971, 0.6679, 0.4102], ["Ga", 0.0617, 0.249, 0.633], ["O", 0.7952, 0.3786, 0.246], ["Ga", 0.696, 0.6238, 0.2503], ["O", 0.3392, 0.9948, 0.3232], ["O", 0.6273, 0.8979, 0.7318], ["O", 0.5583, 0.1034, 0.417], ["O", 0.2063, 0.5674, 0.5048], ["O", 0.9609, 0.8292, 0.6259], ["Ga", 0.17, 0.3934, 0.5228], ["O", 0.6778, 0.6765, 0.7437], ["O", 0.4328, 0.6847, 0.4324], ["O", 0.7819, 0.1668, 0.4938], ["O", 0.8383, 0.8721, 0.3471], ["O", 0.0993, 0.9128, 0.374], ["Ga", 0.2004, 0.1909, 0.7889], ["O", 0.8592, 0.141, 0.6271], ["Nb", 0.127, 0.2896, 0.4064], ["Ga", 0.246, 0.5764, 0.6648], ["O", 0.7013, 0.8027, 0.2559], ["Ga", 0.5037, 0.0191, 0.3585], ["O", 0.6296, 0.4755, 0.2961], ["O", 0.6311, 0.6031, 0.485], ["O", 0.1032, 0.3242, 0.2287], ["O", 0.4574, 0.8279, 0.8201], ["O", 0.8901, 0.0578, 0.5446], ["O", 0.8842, 0.1257, 0.7449], ["Nb", 0.3061, 0.1262, 0.2901], ["O", 0.6595, 0.4295, 0.7673], ["Ga", 0.4484, 0.1208, 0.7574], ["O", 0.078, 0.5672, 0.6464], ["Ga", 0.6339, 0.5134, 0.7082], ["O", 0.8738, 0.6609, 0.2399], ["O", 0.9679, 0.9179, 0.7608], ["O", 0.8281, 0.6753, 0.4104], ["Ga", 0.6701, 0.7802, 0.6888], ["Ga", 0.0535, 0.1972, 0.2779], ["O", 0.6003, 0.4653, 0.5812], ["H", 0.0922, 0.4655, 0.219], ["H", 0.4943, 0.4596, 0.2096], ["H", 0.6141, 0.7806, 0.2399], ["H", 0.1542, 0.3077, 0.2033], ["H", 0.4833, 0.8222, 0.9234], ["H", 0.6696, 0.5721, 0.8888], ["H", 0.0455, 0.1651, 0.8548], ["H", 0.6778, 0.3193, 0.8871]]}, "structure_after_r2scan": {"lattice_angstrom": [[11.0, 0.0, 0.0], [-5.5, 9.526, 0.0], [0.0, 0.0, 27.212]], "sites_fractional": [["Mo", 0.227, 0.7034, 0.062], ["S", 0.8949, 0.3708, 0.0037], ["S", 0.8947, 0.3705, 0.1187], ["Mo", 0.3944, 0.0375, 0.0614], ["S", 0.0616, 0.7039, 0.0041], ["S", 0.0602, 0.7041, 0.119], ["Mo", 0.2283, 0.2036, 0.0606], ["S", 0.8945, 0.8706, 0.0039], ["S", 0.894, 0.8699, 0.1188], ["Mo", 0.3951, 0.5377, 0.061], ["S", 0.0607, 0.2037, 0.0037], ["S", 0.062, 0.2035, 0.1179], ["Mo", 0.5616, 0.8713, 0.0609], ["S", 0.2279, 0.5381, 0.004], ["S", 0.2287, 0.5367, 0.1188], ["Mo", 0.5615, 0.3707, 0.061], ["S", 0.2278, 0.0364, 0.0037], ["S", 0.2279, 0.0377, 0.1187], ["Mo", 0.7276, 0.7038, 0.0612], ["S", 0.3951, 0.3711, 0.0034], ["S", 0.3939, 0.3698, 0.1179], ["Mo", 0.8942, 0.0368, 0.0613], ["S", 0.5615, 0.7046, 0.0035], ["S", 0.5614, 0.7054, 0.1181], ["Mo", 0.7286, 0.2041, 0.0612], ["S", 0.3924, 0.8694, 0.0049], ["S", 0.395, 0.8712, 0.119], ["Mo", 0.8947, 0.5372, 0.0612], ["S", 0.5616, 0.2036, 0.0036], ["S", 0.5619, 0.2045, 0.1186], ["Mo", 0.0611, 0.8705, 0.0613], ["S", 0.7281, 0.5374, 0.0036], ["S", 0.728, 0.5369, 0.1183], ["Mo", 0.0615, 0.371, 0.0612], ["S", 0.729, 0.0378, 0.004], ["S", 0.7279, 0.0374, 0.1188], ["O", 0.7682, 0.0776, 0.8376], ["O", 0.778, 0.7754, 0.5579], ["Ga", 0.8591, 0.9919, 0.794], ["Ga", 0.3439, 0.4922, 0.7622], ["O", 0.3001, 0.2873, 0.6241], ["Ga", 0.168, 0.7967, 0.3573], ["O", 0.1031, 0.2671, 0.3384], ["O", 0.1699, 0.1232, 0.7247], ["O", 0.2796, 0.8366, 0.4761], ["O", 0.8912, 0.5872, 0.6015], ["Ga", 0.9373, 0.9469, 0.5796], ["Ga", 0.7454, 0.22, 0.8182], ["Ga", 0.4334, 0.8172, 0.7543], ["O", 0.0114, 0.8483, 0.4707], ["Ga", 0.735, 0.9218, 0.3074], ["Nb", 0.6858, 0.507, 0.4445], ["O", 0.218, 0.9713, 0.6455], ["O", 0.7696, 0.8834, 0.4578], ["O", 0.0381, 0.0932, 0.8323], ["O", 0.4246, 0.1363, 0.5776], ["O", 0.6246, 0.1762, 0.3178], ["Nb", 0.9501, 0.5522, 0.2632], ["O", 0.1335, 0.466, 0.4094], ["O", 0.8655, 0.2417, 0.3927], ["O", 0.5518, 0.547, 0.2037], ["Ga", 0.4552, 0.7264, 0.3668], ["O", 0.0463, 0.2599, 0.4769], ["Ga", 0.6165, 0.3005, 0.2726], ["O", 0.564, 0.3273, 0.4919], ["O", 0.9169, 0.4336, 0.3272], ["O", 0.0721, 0.5453, 0.2171], ["O", 0.8339, 0.9245, 0.6813], ["Ga", 0.7496, 0.3475, 0.7348], ["Ga", 0.3788, 0.2901, 0.4782], ["Ga", 0.7179, 0.2156, 0.4376], ["O", 0.4203, 0.4257, 0.7153], ["O", 0.3271, 0.6303, 0.7276], ["O", 0.3358, 0.8037, 0.3758], ["Ga", 0.655, 0.7681, 0.5077], ["O", 0.5079, 0.7711, 0.5367], ["O", 0.6266, 0.2708, 0.8545], ["O", 0.8503, 0.2961, 0.6896], ["O", 0.6378, 0.6211, 0.6538], ["Ga", 0.8802, 0.0722, 0.476], ["O", 0.8083, 0.4167, 0.4382], ["Nb", 0.2508, 0.6683, 0.4481], ["O", 0.9894, 0.0735, 0.418], ["O", 0.349, 0.2656, 0.3285], ["O", 0.7518, 0.3, 0.5818], ["O", 0.3225, 0.3741, 0.5297], ["O", 0.7302, 0.8365, 0.8348], ["O", 0.6102, 0.8639, 0.6397], ["O", 0.5812, 0.0721, 0.6644], ["O", 0.1182, 0.0254, 0.5497], ["Nb", 0.9221, 0.8716, 0.404], ["Ga", 0.6072, 0.9029, 0.8534], ["O", 0.367, 0.2017, 0.8029], ["Ga", 0.9994, 0.3129, 0.7403], ["O", 0.8484, 0.1096, 0.2904], ["Ga", 0.3863, 0.9834, 0.6666], ["Ga", 0.9645, 0.469, 0.3946], ["O", 0.1679, 0.3439, 0.78], ["O", 0.8921, 0.3671, 0.783], ["Ga", 0.4186, 0.4529, 0.5893], ["Ga", 0.322, 0.2526, 0.6883], ["O", 0.4405, 0.1985, 0.2432], ["Ga", 0.6405, 0.66, 0.8111], ["O", 0.0398, 0.3311, 0.5762], ["O", 0.5533, 0.4196, 0.3979], ["Nb", 0.0135, 0.9323, 0.6948], ["O", 0.0815, 0.6975, 0.303], ["O", 0.1177, 0.0735, 0.2659], ["Ga", 0.8563, 0.423, 0.6359], ["O", 0.5793, 0.9019, 0.3385], ["Ga", 0.4839, 0.4501, 0.3411], ["Ga", 0.8381, 0.1963, 0.5591], ["O", 0.2881, 0.0999, 0.4738], ["Nb", 0.731, 0.0553, 0.6821], ["O", 0.0449, 0.7787, 0.6982], ["O", 0.3611, 0.931, 0.7366], ["O", 0.4355, 0.1778, 0.6953], ["Ga", 0.4583, 0.7714, 0.599], ["O", 0.7365, 0.445, 0.6813], ["O", 0.6866, 0.5492, 0.853], ["Ga", 0.7514, 0.6351, 0.6005], ["O", 0.4591, 0.5949, 0.3297], ["O", 0.6256, 0.1641, 0.7639], ["Nb", 0.1779, 0.9249, 0.5007], ["O", 0.5604, 0.9299, 0.9137], ["O", 0.1265, 0.3687, 0.6844], ["Nb", 0.083, 0.7458, 0.6262], ["O", 0.0584, 0.0809, 0.6351], ["O", 0.2923, 0.3281, 0.4262], ["O", 0.3182, 0.7911, 0.6389], ["Ga", 0.8133, 0.2362, 0.3266], ["O", 0.4565, 0.5012, 0.8151], ["Ga", 0.5843, 0.2929, 0.5589], ["O", 0.3591, 0.5726, 0.6159], ["O", 0.1469, 0.8058, 0.5635], ["Ga", 0.2529, 0.1084, 0.5969], ["Ga", 0.5379, 0.3747, 0.8225], ["O", 0.0836, 0.659, 0.4101], ["Ga", 0.0495, 0.2416, 0.6324], ["O", 0.7864, 0.3702, 0.2451], ["Ga", 0.6876, 0.6143, 0.2499], ["O", 0.3268, 0.9863, 0.3233], ["O", 0.6171, 0.8929, 0.7323], ["O", 0.5472, 0.0942, 0.4161], ["O", 0.1942, 0.5606, 0.5047], ["O", 0.9481, 0.8222, 0.6261], ["Ga", 0.1592, 0.3874, 0.5223], ["O", 0.6605, 0.6684, 0.745], ["O", 0.4208, 0.6767, 0.4324], ["O", 0.7689, 0.1584, 0.4937], ["O", 0.8235, 0.8629, 0.3476], ["O", 0.0853, 0.9024, 0.3748], ["Ga", 0.1875, 0.1837, 0.7888], ["O", 0.8468, 0.1338, 0.6263], ["Nb", 0.1151, 0.2822, 0.4062], ["Ga", 0.2332, 0.5684, 0.6646], ["O", 0.6905, 0.7923, 0.2555], ["Ga", 0.4917, 0.0105, 0.3575], ["O", 0.6201, 0.4661, 0.2959], ["O", 0.6174, 0.5931, 0.4848], ["O", 0.0964, 0.3204, 0.2306], ["O", 0.4502, 0.7913, 0.8184], ["O", 0.8796, 0.0511, 0.5442], ["O", 0.875, 0.1203, 0.7433], ["Nb", 0.2953, 0.117, 0.2887], ["O", 0.641, 0.4153, 0.7665], ["Ga", 0.44, 0.1174, 0.7579], ["O", 0.0659, 0.5616, 0.6468], ["Ga", 0.6207, 0.5063, 0.709], ["O", 0.866, 0.6536, 0.2401], ["O", 0.9509, 0.9118, 0.7604], ["O", 0.816, 0.6666, 0.4107], ["Ga", 0.6564, 0.7729, 0.6895], ["Ga", 0.0435, 0.1883, 0.2782], ["O", 0.5882, 0.458, 0.5819], ["H", 0.0867, 0.4627, 0.2199], ["H", 0.4833, 0.4501, 0.2099], ["H", 0.6059, 0.7721, 0.2379], ["H", 0.0994, 0.2824, 0.1988], ["H", 0.4605, 0.8716, 0.9177], ["H", 0.6955, 0.573, 0.8874], ["H", 0.0359, 0.1574, 0.8561], ["H", 0.6067, 0.2447, 0.8888]]}, "definitions": "The barrier for holes is the channel's valence edge less the insulator's, and that for electrons is the insulator's conduction edge less the channel's. By our own rule, the glass's valence edge passes over one filled level for every 20 anions, which in oxides usually puts it 0.2 to 0.7 eV under the highest, and with nitrogen can put it further. Its conduction edge passes over up to as many empty levels that are spread over fewer than ten atoms.", "run_times": ["r²SCAN and HSE06 on the channel in our DFT code, 2 runs (3 to 12 atoms): 8 to 30 s each on 16 vCPUs (AMD EPYC, Intel Xeon).", "melt, quench and vibrations of the glass with PET-MAD, 6 runs (119 atoms): 2,538 to 2,994 s each on 4 vCPUs (AMD EPYC).", "r²SCAN relaxation of the glass in our DFT code, 6 runs (119 atoms): 226 to 784 s each on 16 vCPUs (AMD EPYC).", "levels of the glass in our DFT code, once with HSE06 and twice with dielectric-dependent PBE0, 6 runs (119 atoms): 378 to 863 s each on 16 vCPUs (AMD EPYC, Intel Xeon).", "melt and quench of the film with PET-MAD, 16 runs (147 atoms): 2,465 to 3,676 s each on 4 vCPUs (AMD EPYC).", "relaxation of the sheet on the film with PET-MAD and D3, 16 runs (183 atoms): 520 to 2,591 s each on 4 vCPUs (AMD EPYC).", "r²SCAN+rVV10 relaxation of the stack in our DFT code, 16 runs (183 atoms): 68 to 281 s each on 16 vCPUs (AMD EPYC, Intel Xeon)."]}